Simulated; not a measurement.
{"material": "amorphous C₄₀Si₃₁H₂₉ at 1.736 g/cm³", "nominal_atomic_percent": {"C": 40.0, "H": 29.0, "Si": 31.0}, "how_its_cells_were_made": "Learned potentials (NEPs) cooled 6 melts of about 124 atoms (starting temperature 3400 to 4000 K) at 7.4 to 35 K/ps, at the stated density. Of several coolings of each, the amorphous one of lowest energy was annealed by the learned potential PET-MAD. The amorphous ones were 6 from the NEP fitted to PBEsol. VASP, in r²SCAN+rVV10 without spin, then relaxed each glass's atoms at 0 K. Springs hindered gas molecules from forming while it was hot. The density is an input. So fast a quench leaves far more dangling bonds than a real film has, and the composition may really crystallise or unmix.", "cell": "Number 5 of 6. One cell's values scatter about the glass's.", "atoms_in_the_cell": {"C": 50, "H": 36, "Si": 39}, "structure": {"method": "A learned potential's quench, last relaxed in r²SCAN+rVV10 by our DFT code.", "cubic_cell_side_angstrom": 11.833, "positions_angstrom": {"C": [[7.14, 2.35, 5.99], [11.19, 2.9, 9.58], [4.14, 8.53, 5.34], [5.11, 6.01, 3.6], [9.83, 6.66, 9.48], [4.43, 6.14, 8.8], [10.23, 8.71, 0.2], [2.94, 9.18, 9.26], [5.24, 0.33, 9.94], [11.62, 9.23, 9.32], [10.58, 7.89, 6.74], [0.0, 8.37, 4.01], [7.98, 9.43, 1.73], [5.27, 5.69, 2.07], [5.01, 8.93, 2.38], [4.77, 10.78, 6.95], [8.21, 2.58, 10.28], [4.47, 4.34, 11.52], [5.74, 3.25, 8.6], [9.69, 1.36, 7.77], [8.6, 4.35, 7.81], [9.26, 5.4, 0.4], [2.37, 9.38, 0.92], [1.49, 10.07, 11.79], [6.61, 6.44, 1.59], [8.62, 9.3, 8.3], [0.92, 9.88, 6.94], [10.28, 0.23, 8.56], [4.89, 10.61, 0.14], [2.96, 5.21, 6.0], [1.22, 0.07, 9.33], [9.46, 7.06, 6.12], [4.62, 7.4, 11.58], [5.63, 9.14, 9.39], [7.27, 3.67, 1.26], [10.39, 8.3, 3.5], [7.01, 8.77, 5.41], [7.38, 10.79, 2.25], [6.05, 5.24, 6.11], [4.28, 7.85, 6.75], [7.77, 7.94, 10.97], [7.97, 10.87, 10.74], [7.2, 7.06, 8.02], [8.47, 5.5, 3.78], [7.34, 8.07, 4.24], [6.94, 5.35, 10.41], [1.47, 6.85, 8.12], [4.09, 11.68, 11.0], [9.37, 4.53, 4.59], [7.29, 0.42, 8.24]], "H": [[10.39, 4.59, 4.17], [4.52, 3.45, 4.54], [2.02, 9.36, 1.95], [0.54, 7.41, 3.94], [7.47, 2.7, 5.01], [4.67, 2.86, 2.04], [10.25, 4.98, 0.61], [11.05, 4.93, 6.74], [7.56, 10.93, 3.32], [8.07, 0.01, 11.23], [5.63, 10.88, 4.39], [3.62, 3.66, 11.44], [9.09, 3.48, 4.51], [0.66, 6.46, 7.51], [8.4, 11.71, 5.73], [3.75, 0.7, 11.59], [3.18, 9.06, 5.3], [0.68, 7.54, 11.2], [10.67, 5.96, 9.36], [11.12, 0.69, 11.32], [2.86, 7.4, 3.16], [1.41, 6.38, 9.11], [0.07, 3.28, 8.84], [7.65, 2.69, 1.59], [11.3, 3.48, 10.5], [2.18, 5.62, 5.35], [7.85, 11.64, 1.74], [1.77, 0.71, 8.63], [2.56, 4.25, 6.37], [1.74, 10.43, 6.47], [2.52, 5.94, 1.02], [0.93, 10.89, 0.45], [0.59, 9.08, 3.43], [4.77, 0.04, 2.65], [6.17, 1.86, 5.82], [4.81, 2.86, 8.14]], "Si": [[5.6, 6.6, 7.37], [6.89, 3.81, 7.14], [4.52, 4.85, 5.03], [11.81, 10.84, 8.34], [5.3, 4.7, 9.81], [6.07, 10.57, 10.54], [4.35, 9.37, 7.98], [8.46, 9.43, 11.75], [8.2, 0.99, 6.72], [5.58, 11.69, 8.19], [7.97, 4.06, 11.36], [7.27, 8.4, 9.24], [9.62, 5.16, 6.41], [11.7, 8.83, 5.84], [8.1, 8.17, 6.85], [8.61, 11.06, 8.96], [9.39, 2.87, 8.87], [3.96, 5.92, 0.63], [0.05, 8.9, 11.13], [11.45, 1.05, 9.91], [3.14, 6.44, 7.43], [6.71, 1.82, 9.51], [6.71, 8.18, 2.4], [6.77, 5.96, 4.53], [5.45, 3.91, 1.32], [9.76, 8.83, 1.98], [8.17, 5.79, 8.95], [1.36, 8.68, 8.41], [8.07, 5.26, 1.9], [4.15, 8.94, 0.71], [2.47, 10.77, 10.29], [4.23, 7.73, 3.65], [9.1, 7.28, 4.31], [4.29, 7.83, 9.85], [9.41, 7.02, 11.26], [10.23, 8.27, 8.52], [5.43, 9.92, 5.49], [6.49, 6.81, 11.57], [5.47, 10.75, 1.97]]}}, "density": {"method": "It's an input.", "g_per_cm3": 1.74}, "pressure": {"method": "The static pressure at that density, in r²SCAN+rVV10 by our DFT code.", "known_error": "It was within 1.5 GPa of VASP's in 19 films. It depends on the quench, and isn't a prediction of a deposited film's stress.", "gpa": -2.3}, "thermal_conductivity": {"method": "Calculated by the harmonic theory of Allen and Feldman, in r²SCAN+rVV10 without spin, by our plane-wave PAW DFT code. That relaxed the cell's atoms again at its volume, to 0.003 eV/Å, and found its force constants by perturbation theory, at 500 eV and the k-point (¼, ¼, ¼). They were interpolated to 4×4×4 wavevectors. The long-ranged forces of the Born charges are left out in this cell, where the filled and empty levels at that k-point, which may be a defect's, lie within 0.5 eV, and the levels there are smeared by 0.05 eV. A mode's diffusivity sums its couplings to the others by the heat flux, and we gave that sum's delta function a Gaussian's standard deviation of 1.8 meV, which is four spacings of the lower half of the modes. The modes have Bose–Einstein statistics, and the structure is frozen at every temperature. Anharmonicity, the long free paths of sound waves, any electrons' heat and a film's interfaces are left out.", "known_error": "It failed its check, and can read far too low. For 17 films of silicon nitride, silicon and carbon at room temperature, it gave a median 0.7 of the measured value, and 0.4 to 1.0 for eight in ten. It told them apart no better than one constant does. Hydrogenated silicon came out at a third of the measured value, and a bulk diamond-like carbon at under a tenth. Three carbon films read 0.8 to 1.5 at room temperature, and 0.4 to 0.9 at 100 K.", "cautions": ["Some of these results are doubtful; see the notes after them."], "at_300_k_w_per_m_k": 0.552, "along_x_y_and_z_at_300_k_w_per_m_k": [0.451, 0.412, 0.793], "by_temperature_w_per_m_k": {"100 K": 0.241, "150 K": 0.357, "200 K": 0.443, "250 K": 0.506, "300 K": 0.552, "400 K": 0.612, "500 K": 0.648, "600 K": 0.669}, "notes_on_the_results": {"cautions": ["In this cell, halving or doubling the Gaussian changes the value at 100 K by 13%."]}}, "notes_on_the_results": {"remarks": ["The cells that count have small voids, as 3% of their volume lies over 2.5 Å from any atom."]}, "run_times": ["r²SCAN+rVV10 relaxation, perturbation theory and Allen–Feldman sums in our DFT code (125 atoms): 1,420 s on 16 vCPUs (AMD EPYC)."]}